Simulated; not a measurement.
{"step": "CH3CH2OH* → CH3CHOH* + H*", "covered_by": "PhEt*, 3 in the cell, or 1.7 a nm²", "abbreviations": {"PhEt": "ethylbenzene, C8H10"}, "face": "Mo(110)", "about": "Part of a network of reactions for the thermal atomic layer deposition of Mo on itself. The slab was cut from the crystal at rev-vdW-DF2's lattice (a = 3.149 Å), and is 6.7 Å thick, with its lowest 50% of atoms held. In rev-vdW-DF2's tests of this slab with Cl, CO and an adatom, a finer k-mesh than the energies' moved an energy of adsorption by up to 0.03 eV (1.5%), a wider cell (where the site was the same) by 0.02 eV (0.8%), and more held layers by 0.02 eV (0.9%), where the percentages are of those energies' mean size. ", "method": "Plane-wave PAW DFT in our DFT code. rev-vdW-DF2 made the structures and vibrations, from starts that learned potentials proposed, and r²SCAN+rVV10, optB88-vdW and RPBE are single points on those structures. optB88-vdW is close kin to rev-vdW-DF2, so their agreement shows little. RPBE has no dispersion, so it binds large fragments too weakly, to the slab and to each other. A star marks what is adsorbed. Energies are electronic, with no zero-point energy unless they say so. PET-MAD ran with D3 dispersion. The slab is Mo100, with its lowest 50 atoms held, in a cell of 1.75 nm² by 25 Å, with a dipole correction. Its k-mesh is 2×2 shifted for structures and 3×3 for energies, which are extrapolated from a Gaussian smearing of 0.2 eV. Each energy had a search for lower electronic states. rev-vdW-DF2's also tested for a magnet, and the other methods have spin only where it found one. In a bond or a structure the slab's atoms are marked (s) and the layer's (l), and z is from the slab's highest atom under the layer alone. Atoms count as bonded within 1.22 times the sum of their covalent radii plus 0.1 Å, and hollows of different stacking aren't told apart. Wavenumbers are with the slab held still, so by the reduced mass the stretch of a bond to one of its atoms is too low, by up to about half where that atom is much the lighter. The layer is held still too, so the stretch of a heavy atom's bond to one of its light atoms can be several times too low. The layer's copies are spectators, and whatever the equation names is added to them. Every structure has that same count, which stay whole on the slab but are arranged anew, and its energy is taken against the layer alone, as its own search arranged it, which needn't be the lowest way. What is added can squeeze the spectators into the rest of a small cell, which can cost more than on a wide face at this coverage. Only a metal atom that is added, bare or in a complex, may bond to spectators, and not if one of its ligands is their like. Any other bond to one counts as another species, and so as another step. Whether such a layer would form, or last at a process's temperature, isn't tested here. Each reactant and product is at its lowest found, in a cell of its own with the whole layer.", "the_layer_alone_in_rev-vdW-DF2": {"copies_by_their_bonds": {"C to 1 Mo (×3); C to 2 Mo (×2); C to 3 Mo": 3}}, "search": "The learned potential PET-MAD began 18 scans and 40 guesses with the bonds half made, tried tops in 64 further arrangements of the spectators, and refined the lowest. DFT tried 3 of its lowest paths, and a lower one may exist. Moves between sites, of the spectators too, are taken to be faster than the step.", "known_errors": ["Against 15 barriers of small molecules on Ru, Rh, Ir and NiAl, derived from measurements (three are those of functionals that match molecular beams, one of them RPBE), the mean absolute error was 0.41 eV (46% of the mean size) in rev-vdW-DF2, 0.50 (55%) in r²SCAN+rVV10, 0.35 (39%) in optB88-vdW and 0.16 (18%) in RPBE. On average rev-vdW-DF2 put the 7 from the gas 0.56 eV (77%) too low, the 5 splittings on the surface 0.29 eV (31%) too low and the 3 recombinations 0.28 eV (22%) too high. In rev-vdW-DF2, 29 differences between them of over 0.2 eV (0.87 on average) were 58% off, and 86% had the right sign. So rev-vdW-DF2 missed our pass mark (0.2 eV and 25%, with differences under 50% off and 85% right in sign). RPBE met it. Trends between faces are barely tested. No measured case had a halogen, a precursor or a large ligand, or was on Mo or a silicide.", "That check is of clean faces. Among spectators only two values were checked, water's binding among O on Ru and CO's barrier to burning among O on Rh (with 0.44 of a layer, against the measured 0.5), and the mean absolute error was 0.18 eV (20% of the mean size) in rev-vdW-DF2, 0.33 (37%) in r²SCAN+rVV10, 0.18 (21%) in optB88-vdW and 0.27 (30%) in RPBE. These are too few for a pass.", "A lower arrangement may exist. A fragment that is no step's reactant has seldom had such a start.", "Of 161 random states and tops on covered faces, a search twice as long from another seed found one lower by over 0.1 eV for 29 (18%), by 1.12 eV at most, and only a higher one for 25. It found one for 1 of the 2 that had none.", "In 14 random cases with no spin in the narrower cells, VASP's r²SCAN+rVV10 gave the saddles' heights over their two ends within 0.008 eV of this program's on average (1.0% of their mean size), and 0.04 eV at worst."], "outcome": "The top is a saddle that was converged on DFT's forces, with a negative curvature along its mode. DFT relaxations from its two sides gave the structures before and after it. Those could stop at 0.05 eV/Å, so either may be a shelf and no true minimum.", "top_above_the_reactants_eV": {"covered": {"rev-vdW-DF2": 0.66, "r²SCAN+rVV10": 0.64, "optB88-vdW": 0.76, "RPBE": 1.11, "range": "0.47 eV, 59% of their mean size (0.12 eV without RPBE)"}, "clean": {"rev-vdW-DF2": 0.66, "r²SCAN+rVV10": 0.69, "optB88-vdW": 0.74, "RPBE": 0.78}}, "top_above_the_free_molecule_eV": {"covered": {"rev-vdW-DF2": -0.06, "r²SCAN+rVV10": -0.17, "optB88-vdW": -0.05, "RPBE": 1.26, "range": "1.43 eV, 371% of their mean size (0.12 eV without RPBE)", "signs": "differ, but only by RPBE's"}, "clean": {"rev-vdW-DF2": -0.27, "r²SCAN+rVV10": -0.38, "optB88-vdW": -0.22, "RPBE": 0.65}}, "top_above_the_products_eV": {"covered": {"rev-vdW-DF2": 1.09, "r²SCAN+rVV10": 1.19, "optB88-vdW": 1.1, "RPBE": 1.03, "range": "0.16 eV, 15% of their mean size (0.10 eV without RPBE)"}, "clean": {"rev-vdW-DF2": 1.12, "r²SCAN+rVV10": 1.24, "optB88-vdW": 1.12, "RPBE": 1.01}}, "reaction_energy_eV": {"covered": {"rev-vdW-DF2": -0.43, "r²SCAN+rVV10": -0.55, "optB88-vdW": -0.34, "RPBE": 0.08, "range": "0.63 eV, 180% of their mean size (0.21 eV without RPBE)", "signs": "differ, but only by RPBE's"}, "clean": {"rev-vdW-DF2": -0.47, "r²SCAN+rVV10": -0.54, "optB88-vdW": -0.39, "RPBE": -0.23}}, "rise_of_the_top_from_the_clean_face_eV": {"rev-vdW-DF2": 0.2, "r²SCAN+rVV10": 0.21, "optB88-vdW": 0.18, "RPBE": 0.62, "range": "0.44 eV, 145% of their mean size (0.03 eV without RPBE)", "signs": "agree"}, "rates": {"about": "By transition-state theory, at kT/h over the highest in free energy of the top and the two sides, with no tunnelling, diffusion or count of equivalent paths. Where two fragments meet, a constant is per site, and is to be multiplied by both coverages. The adsorbate's atoms vibrate harmonically on a rigid slab, with imaginary modes and those under 50 cm⁻¹ raised to that, which understates the entropy of what is loosely bound. They leave out the layer's own vibrations and the entropy of its arrangements.", "°C": [200, 300, 400], "forward": {"rev-vdW-DF2_zero_point_change_to_the_top_eV": -0.18, "rev-vdW-DF2_prefactor_over_the_top_at_300_°C_per_s": "3.9e+11", "log10_rate_constant_per_s": {"rev-vdW-DF2": [6.4, 7.3, 8.0], "r²SCAN+rVV10": [6.6, 7.5, 8.2], "optB88-vdW": [5.3, 6.4, 7.2], "RPBE": [1.6, 3.4, 4.6], "range": [5.0, 4.1, 3.6], "range_without_RPBE": [1.3, 1.1, 1.0]}}, "backward": {"rev-vdW-DF2_zero_point_change_to_the_top_eV": 0.0, "rev-vdW-DF2_prefactor_over_the_top_at_300_°C_per_s": "1.3e+13", "log10_rate_constant_per_s": {"rev-vdW-DF2": [1.4, 3.5, 5.0], "r²SCAN+rVV10": [0.4, 2.7, 4.3], "optB88-vdW": [1.3, 3.4, 4.9], "RPBE": [2.1, 4.1, 5.4], "range": [1.7, 1.4, 1.1], "range_without_RPBE": [1.0, 0.8, 0.7]}}, "from_the_gas": {"about": "Of an ideal gas that is trapped at every collision, and then either leaves or takes this step, on 15 sites a nm². It assumes a free way to where the path begins, which may be a ready hole in the layer, so the real chance may be orders of magnitude lower.", "collisions_per_site_and_s_at_10_Pa": [12000.0, 11000.0, 10000.0], "log10_chance_per_collision_if_the_way_in_is_free": {"rev-vdW-DF2": [-2.6, -2.9, -3.0], "r²SCAN+rVV10": [-1.5, -1.9, -2.2], "optB88-vdW": [-2.8, -3.0, -3.2], "RPBE": [-16.8, -14.6, -13.0], "range": [15.3, 12.7, 10.8], "range_without_RPBE": [1.3, 1.1, 1.0]}}}, "in_rev-vdW-DF2": {"apart": {"CH3CH2OH*": "O to 1 Mo", "CH3CHOH*": "C to 2 Mo; H to 1 Mo; O to 1 Mo", "H*": "H to 3 Mo"}, "along_the_path": {"before": {"eV_against_the_top_on_the_structures_mesh": -0.64, "parting_C5–H6_Å": 1.11, "bonded": "O to 1 Mo"}, "top": {"eV_against_the_top_on_the_structures_mesh": 0.0, "parting_C5–H6_Å": 1.5, "bonded": "C to 1 Mo; H to 1 Mo; O to 1 Mo"}, "after": {"eV_against_the_top_on_the_structures_mesh": -0.76, "parting_C5–H6_Å": 2.39, "bonded": "C to 1 Mo; H to 3 Mo; O to 1 Mo"}}, "at_the_top": {"bonds_to_the_slab_Å": {"C5–Mo(s)": [2.47], "H6–Mo(s)": [1.85], "O8–Mo(s)": [2.3]}, "own_bonds_Å": {"C1–H2": 1.1, "C1–H3": 1.1, "C1–H4": 1.1, "C1–C5": 1.51, "C5–H7": 1.1, "C5–O8": 1.46, "O8–H9": 0.99}, "bader_charge_e": -0.44, "bader_charges_e": {"C1": 0.02, "H2": 0.01, "H3": 0.02, "H4": -0.0, "C5": 0.22, "H6": -0.17, "H7": 0.03, "O8": -1.08, "H9": 0.52}, "work_function_eV": {"the_layer_alone": 3.58, "with_it": 3.41}, "wavenumbers_cm-1": "1064i 97 129 154 223 247 254 357 429 467 693 794 877 999 1031 1064 1204 1298 1349 1428 1433 1626 2901 2959 2976 3019 3261", "to_the_nearest_spectators_Å": ["H3–H(l) 2.18", "O8–H(l) 2.37", "H4–H(l) 2.56"], "structure_Å": "C1 0.00 0.00 3.51; H2 0.62 -0.30 4.37; H3 -1.05 -0.19 3.77; H4 0.12 1.09 3.36; C5 0.40 -0.78 2.28; H6 -0.08 0.24 1.30; H7 0.14 -1.85 2.39; O8 1.84 -0.76 2.12; H9 2.16 0.18 2.11; Mo(s) -0.37 -0.98 -0.06; Mo(s) 2.35 -1.05 -0.11; H(l) -2.40 0.98 2.52; H(l) 2.90 -2.83 2.57; H(l) 1.98 2.78 2.84"}}, "notes": ["Some of the clean face's values are from a cell of another width.", "In RPBE the reactant lies above the free molecule at this structure, so barriers and rates from that state mean little there."], "doubts": ["The barrier to getting through the layer from the gas has no estimate here, and may be what limits this step."], "run_times": ["a search for a fragment's layers with the learned potential PET-MAD (226 atoms): 3,383 s on 16 vCPUs (AMD EPYC).", "anneals by molecular dynamics, and relaxations with a learned potential, and not DFT (154 atoms): 136 s on one shared H100.", "relaxations with a learned potential, and not DFT (154 atoms): 2 s on one shared H100.", "rev-vdW-DF2 relaxation of a slab in our DFT code, 5 runs (154 atoms): 240 to 524 s each on 16 vCPUs (AMD EPYC).", "a run of our DFT code that needed more memory, 2 runs (154 to 163 atoms): 186 to 275 s each on 16 vCPUs (AMD EPYC, Intel Xeon).", "rev-vdW-DF2 single point on a slab in our DFT code, with a search for lower electronic states, 2 runs (154 to 163 atoms): 259 to 738 s each on 32 vCPUs (AMD EPYC, Intel Xeon).", "a search for a fragment's poses with the learned potential PET-MAD (109 atoms): 485 s on 16 vCPUs (AMD EPYC).", "a search for a step's saddles with the learned potential PET-MAD, 2 runs (109 to 163 atoms): 1,797 to 2,532 s each on 16 vCPUs (Intel Xeon).", "a search for a fragment's poses among spectators with the learned potential PET-MAD (163 atoms): 795 s on 16 vCPUs (AMD EPYC).", "rev-vdW-DF2 search for a saddle and its ends in our DFT code, with the learned potential PET-MAD choosing the steps (163 atoms): 1,936 s on 16 vCPUs (AMD EPYC).", "rev-vdW-DF2 single point on a slab in our DFT code, with a search for lower electronic states, 2 runs (154 atoms): 61 to 548 s each on 16 vCPUs (AMD EPYC).", "r²SCAN+rVV10 single point on a slab in our DFT code, with a search for lower electronic states, 2 runs (154 to 163 atoms): 332 to 376 s each on 16 vCPUs (AMD EPYC).", "optB88-vdW single point on a slab in our DFT code, with a search for lower electronic states, 2 runs (154 to 163 atoms): 116 to 117 s each on 16 vCPUs (AMD EPYC).", "RPBE single point on a slab in our DFT code, with a search for lower electronic states, 2 runs (154 to 163 atoms): 88 to 97 s each on 16 vCPUs (AMD EPYC).", "rev-vdW-DF2 force constants of an adsorbate by finite differences in our DFT code, 2 runs (163 atoms): 925 to 2,373 s each on 16 vCPUs (AMD EPYC, Intel Xeon)."]}